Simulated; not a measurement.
{"material": "amorphous Al₅₃Y₄₇ oxynitride with 35% N", "nominal_atomic_percent": {"Al": 23.28, "N": 19.63, "O": 36.45, "Y": 20.64}, "how_its_cells_were_made": "The learned potential PET-MAD-S 1.6 cooled 6 melts of about 99 atoms (starting temperature 3500 to 3900 K) at 78 to 86 K/ps, with its pressure corrected to DFT's, to 45% of their starting temperature, and then to 300 K in a few ps. VASP, in r²SCAN+rVV10 without spin, then relaxed each glass's atoms and volume at 0 K. Springs kept the hot anions from pairing. So fast a quench leaves more disorder than a real glass has, and the composition may really crystallise or unmix.", "cell": "Number 6 of 6. One cell's values scatter about the glass's.", "atoms_in_the_cell": {"Al": 23, "N": 19, "O": 36, "Y": 20}, "structure": {"method": "A learned potential's quench, last relaxed in r²SCAN+rVV10 by our DFT code.", "cubic_cell_side_angstrom": 10.906, "positions_angstrom": {"Al": [[6.54, 8.55, 9.05], [3.53, 4.54, 8.2], [0.16, 3.79, 1.05], [5.05, 3.82, 2.19], [2.61, 1.74, 7.0], [2.94, 10.83, 2.45], [2.68, 7.58, 8.72], [1.64, 9.58, 10.78], [0.12, 2.36, 9.1], [2.5, 8.36, 2.71], [8.22, 2.35, 6.15], [8.68, 4.64, 8.21], [0.12, 5.67, 3.43], [3.97, 10.35, 8.27], [0.32, 9.18, 4.25], [6.94, 1.23, 1.3], [9.11, 9.11, 6.04], [8.44, 0.25, 3.72], [8.33, 2.8, 10.37], [5.71, 9.59, 3.09], [2.48, 0.34, 4.91], [0.25, 7.35, 1.49], [8.26, 5.69, 5.34]], "N": [[0.57, 5.48, 1.55], [6.56, 1.87, 6.75], [0.23, 7.53, 3.35], [9.47, 9.73, 4.29], [0.88, 7.45, 8.42], [1.84, 8.06, 0.92], [0.94, 4.82, 4.76], [6.57, 2.86, 2.0], [2.8, 9.34, 9.3], [5.49, 9.45, 7.91], [2.22, 0.22, 0.79], [3.26, 0.02, 6.63], [1.63, 1.92, 5.45], [8.65, 0.55, 1.86], [8.44, 4.23, 6.36], [1.02, 3.22, 10.47], [1.82, 9.96, 3.66], [7.39, 3.96, 9.33], [4.07, 9.31, 2.32]], "O": [[1.86, 4.73, 7.56], [5.18, 5.48, 1.38], [0.69, 8.77, 5.91], [8.63, 1.89, 4.47], [1.4, 1.46, 8.3], [0.04, 9.98, 10.21], [8.8, 7.35, 5.65], [9.64, 1.57, 9.86], [7.13, 1.45, 10.39], [6.83, 6.99, 8.35], [4.32, 0.74, 9.5], [3.87, 2.95, 7.26], [9.54, 7.93, 0.99], [3.48, 1.14, 3.61], [7.7, 10.04, 6.45], [9.09, 5.43, 3.67], [5.0, 5.25, 7.49], [4.3, 3.8, 9.71], [6.68, 10.84, 3.88], [0.35, 2.62, 2.36], [9.81, 9.52, 7.64], [9.32, 3.51, 0.75], [6.51, 5.9, 5.01], [3.37, 3.49, 1.59], [9.44, 6.0, 9.05], [7.98, 9.4, 9.6], [6.87, 8.25, 2.52], [3.14, 6.73, 3.06], [9.56, 1.62, 7.03], [3.22, 6.12, 9.63], [3.31, 7.38, 7.04], [5.9, 8.09, 10.64], [10.32, 3.77, 8.31], [6.04, 10.63, 1.3], [4.56, 4.18, 3.9], [5.36, 8.61, 4.71]], "Y": [[2.92, 5.8, 1.01], [2.28, 3.2, 3.67], [8.84, 7.75, 3.37], [5.27, 6.72, 3.3], [8.38, 0.25, 8.23], [8.57, 3.29, 2.8], [7.82, 9.38, 0.83], [5.45, 7.41, 6.63], [2.96, 2.18, 10.73], [5.72, 2.34, 8.81], [0.12, 3.33, 6.2], [1.05, 9.92, 7.73], [10.7, 0.87, 0.9], [1.44, 6.7, 6.17], [4.45, 9.68, 0.15], [0.64, 5.34, 9.28], [5.76, 10.73, 5.91], [5.88, 5.62, 9.85], [5.57, 3.88, 5.86], [9.81, 8.09, 9.34]]}}, "density": {"method": "The volume that VASP's r²SCAN+rVV10 gave after the learned potential's quench.", "known_error": "It was 4% from the measured density (root mean square) in 45 oxide glasses and dense films.", "g_per_cm3": 4.15}, "thermal_conductivity": {"method": "Calculated by the harmonic theory of Allen and Feldman, in r²SCAN+rVV10 without spin, by our plane-wave PAW DFT code. That relaxed the cell's atoms again at its volume, to 0.003 eV/Å, and found its force constants by perturbation theory, at 500 eV and Γ. They were interpolated to 4×4×4 wavevectors, with the long-ranged forces of the Born charges. A mode's diffusivity sums its couplings to the others by the heat flux, and we gave that sum's delta function a Gaussian's standard deviation of 1.3 meV, which is four spacings of the lower half of the modes. The modes have Bose–Einstein statistics, and the structure is frozen at every temperature. Anharmonicity, the long free paths of sound waves, any electrons' heat and a film's interfaces are left out.", "known_error": "It usually reads low, and it failed its check on films. For about 55 bulk oxide glasses at room temperature, it gave a median 0.8 of the measured value, and 0.65 to 1.1 for eight in ten. About a quarter of those were measured as diffusivities, which we multiplied by our own heat capacities. For 19 oxide and nitride films the median was 0.8 too, but that range was 0.5 to 1.6, and it predicted the changes between one laboratory's films no better than assuming none. In–Zn and In–Ga–Zn oxides read 0.45 to 0.75, and no oxide of Hf or Zr could be checked. Other temperatures are nearly unchecked, and the cold values can be much lower still, as Si₃N₄'s was at 100 K.", "at_300_k_w_per_m_k": 0.887, "along_x_y_and_z_at_300_k_w_per_m_k": [0.866, 0.895, 0.9], "by_temperature_w_per_m_k": {"100 K": 0.417, "150 K": 0.595, "200 K": 0.726, "250 K": 0.82, "300 K": 0.887, "400 K": 0.972, "500 K": 1.02, "600 K": 1.05}}, "dielectric_response": {"method": "Perturbation theory in r²SCAN+rVV10 by our DFT code, on a shifted 2×2×2 mesh, with the ions' part from the harmonic modes at Γ. One soft mode can dominate that part in a cell.", "known_error": "These weren't themselves checked against measurements. In 356 oxide cells both constants were a median 2% above those of a method in VASP, whose static constant erred by about 25% against measured oxides. That one was 1.6 to 1.8 times too high for five of nine films with much La or Zr, and only 0.4 to 0.6 of the four highest measured constants, those of Nb₂O₅, SrTa₂O₆, LaLuO₃ and a bismuth borate.", "electronic_dielectric_constant": 3.99, "static_dielectric_constant": 15.4, "mean_born_charges_e": {"Al": 2.52, "N": -2.59, "O": -2.26, "Y": 3.63}}, "run_times": ["r²SCAN+rVV10 relaxation, perturbation theory with a field and Allen–Feldman sums in our DFT code (98 atoms): 464 s on 16 vCPUs (AMD EPYC)."]}